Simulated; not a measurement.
{"property": "core-level binding energies and their shifts (XPS)", "surface": "α-quartz SiO₂(0001) with 9.7 geminal silanols per nm²", "species": "CH2 (methylene), adsorbed whole. Its C is bonded to 1 O and 1 Si of the surface.", "structure_from": "r²SCAN+rVV10 in our DFT code relaxed it, after a search with a learned potential. It's the lowest structure found in which the adsorbate stays whole, but the search also met a lower product of a reaction. In that functional it lies at -0.78 eV from the clean slab and the free adsorbate.", "series": ["Core levels after adsorption of CHx on α-quartz SiO₂(0001) with 9.7 geminal silanols per nm², changing the number of H", "Core levels after adsorption of CH2 on hydroxylated SiO₂, changing its form and face"], "slab": "The slab was cut from the bulk crystal, with five planes of Si. Its lowest layers are held at the bulk's places, and their cut bonds are capped with OH. Its top was annealed with the learned potential PET-MAD-S 1.6, and r²SCAN+rVV10 then chose among several forms. Here its cell has 35 Si, 84 O, 30 H and C in all, on 1.44 nm², which makes 0.70 of the added species per nm².", "definition": "A binding energy is the energy that takes one electron out of that atom's core shell, with the other electrons relaxed and the nuclei held, as in the main line of an X-ray photoelectron spectrum (XPS). It counts from the clean face's vacuum level, with the substrate's own lines held where they are on the clean face, as spectra are aligned in practice. A measured spectrum counts from the sample's Fermi level, and so lies several eV lower, so it's the distances between the lines here, the substrate's included, that compare with one. A shift is this line less the other, so that a positive one is a higher binding energy. Its initial-state part is the change in the depth of the shell's Kohn–Sham level without a hole, and its final-state part is the rest, which is negative where the hole is better screened. Satellites, multiplets and vibrations are left out.", "method": "Plane-wave PAW DFT in VASP 6.6.1, in r²SCAN, HSE06 and PBEsol, all on that one structure, with a cutoff of 450 eV, real-space projectors, Gaussian smearing of 0.05 eV, the Γ point, and the Coulomb kernel cut off across the vacuum. The PAW files are Si_GW, O, H and C. Each energy is the difference of two self-consistent total energies, with and without the hole (ΔSCF). The hole is spherical and has no spin, and the rest of the core is frozen. The runs have no spin. The electron leaves the slab. Our own classical correction turns the thin slab, with a hole in every cell, into a thick solid with one hole. It treats the hole as a charge in a layered dielectric (after Komsa and Pasquarello, Phys. Rev. Lett. 110, 095505, 2013), whose permittivity is the slab's own answer to a field in r²SCAN. With a hole the bands' fillings are held, with few or no empty bands, so VASP's warnings of too few bands and of their order are expected. The energy is minimised until a step gains under 3 meV, or for at most 16 steps (twice, if those still gain over 30), in PBEsol from the ground state's orbitals, and then in each other functional from the last one's. That aims at the state which grows out of the ground state, though where the hole pulls an empty level down, electrons can drift into it. Charges are Bader's, from critic2, and count the hole's own. They're only a rough guide to a shift, since a hole makes its atom's basin swell, and the border between two atoms of one element moves easily. So a species' gain of Bader electrons overstates what the hole draws from the slab, most of all where its atom is bonded to the surface. A bond here is a distance within about 0.4 Å of the sum of two covalent radii.", "scale": "The calculation gives only differences, so each functional is made to match one measured line of each element, which no shift depends on: C 1s at 290.84 eV in CH4 gas (as given by Wang and Chong, 2025); O 1s at 539.9 eV in H2O gas (as given by Ozaki et al., 2016); Si 2p3/2 at 107.1 eV in SiH4 gas (our estimate from the 107.3 eV that Ozaki et al., 2016 give for Si 2p, which we take for the doublet's centre).", "known_errors": "Our lab check was on OH, water and small molecules on oxides, half of them on TiO₂. r²SCAN missed 14 measured shifts between two lines of one element in one sample by 0.30 eV on average, or 11% of their mean size (HSE06 by 0.31 eV and PBEsol by 0.29 eV), and by 1.1 at most, and had the right sign in 14 of the 14 of 0.2 eV or more. It missed 4 distances between lines of unlike elements by 0.34 eV on average, or 0.16% (HSE06 by 0.26 eV and PBEsol by 0.53 eV), and by 0.5 at most. That met our own marks. It had no case like this one, with such a species on this sort of substrate, so these values' errors may be larger. On the molecules by which we chose the PAW files, r²SCAN's shifts differed on average from those of all-electron PySCF, whose whole core relaxes, by 0.05 eV for C (1%; 10 molecules; 0.03 eV in the final-state part alone), 0.03 eV for O (2%; 8 molecules; 0.05 eV in the final-state part alone) and 0.18 eV for Si (7%; 6 molecules; 0.11 eV in the final-state part alone). In tests on a few insulators and semiconductors, a line moved by 0.03 eV on average and 0.16 at most with the holes twice as far apart, at the same coverage (21 holes, in PBEsol); by 0.03 eV on average and 0.10 at most with a thicker slab (9 holes, in PBEsol); by 0.01 eV on average and 0.08 at most with a finer k-mesh (15 holes, in PBEsol); by 0.03 eV on average and 0.13 at most with a cutoff of 600 eV and exact projectors (9 holes, in r²SCAN). Between our thin slabs of one compound, the distance of the substrate's own lines from each other varies by up to about 0.4 eV (0.7 in SrTiO₃). No shift of a surface species from a free molecule was checked against measurements, and such a one also has the error of the face's vacuum level. The lines are for this coverage, and include the field of the species in the other cells. In three PBEsol tests outside metals, a quarter of the coverage moved a line by 0.14 to 0.37 eV, or 14 to 27% of the species' change to the vacuum level. A line also depends on its structure: bonds 0.02 Å shorter moved one molecule's Hf 4f by 0.22 eV.", "substrate": {"about": "Its own lines are of a hole on one atom near the clean slab's middle, which is only 5 Å under its outermost atoms, moved by their initial-state shifts to the mean of that element's atoms there.", "binding_energy_eV": {"Si 2p3/2": {"r²SCAN": 108.69, "HSE06": 108.74, "PBEsol": 108.44}, "O 1s": {"r²SCAN": 538.0, "HSE06": 537.98, "PBEsol": 537.98}}, "electronic_permittivity_in_the_slab's_middle_in_r²SCAN": 2.5, "change_of_the_vacuum_level_from_the_clean_face's_in_r²SCAN_eV": -0.12}, "lines": [{"line": "C 1s", "atom": "C1", "which_is": "C in CH2, bonded to 2 H, and to O and Si of the surface", "atoms_like_it_with_itself": 1, "bond_lengths_ang": {"H": [1.09, 1.09], "surface O": [1.58], "surface Si": [2.06]}, "height_over_the_clean_face's_outermost_heavy_atom_ang": -0.2, "binding_energy_eV": {"r²SCAN": 291.55, "HSE06": 291.7, "PBEsol": 291.56}, "shifts": [{"from": "free CH4's C bonded to 4 H", "eV": {"r²SCAN": 0.71, "HSE06": 0.86, "PBEsol": 0.72}, "initial-state_part_in_r²SCAN_eV": 2.51, "final-state_part_in_r²SCAN_eV": -1.8}], "in_r²SCAN": {"bader_charge_without_and_with_the_hole_e": [-0.23, -0.74], "species'_gain_of_bader_electrons_with_the_hole": 0.61, "correction_for_the_hole's_images_already_included_eV": 2.31}}, {"line": "O 1s", "atom": "O2", "which_is": "surface O bonded to 2 Si, and to C of the species", "atoms_like_it_with_itself": 1, "bond_lengths_ang": {"Si": [1.72, 1.73], "species C": [1.58]}, "height_over_the_clean_face's_outermost_heavy_atom_ang": -1.4, "binding_energy_eV": {"r²SCAN": 540.1, "HSE06": 540.13, "PBEsol": 540.13}, "shifts": [{"from": "the substrate's own line", "eV": {"r²SCAN": 2.09, "HSE06": 2.15, "PBEsol": 2.15}, "initial-state_part_in_r²SCAN_eV": 2.39, "final-state_part_in_r²SCAN_eV": -0.3}], "in_r²SCAN": {"bader_charge_without_and_with_the_hole_e": [-1.45, -0.86], "correction_for_the_hole's_images_already_included_eV": 2.25}}, {"line": "Si 2p3/2", "atom": "Si3", "which_is": "surface Si bonded to 4 O, and to C of the species", "atoms_like_it_with_itself": 1, "bond_lengths_ang": {"O": [1.69, 1.69, 1.7, 1.71], "species C": [2.06]}, "height_over_the_clean_face's_outermost_heavy_atom_ang": -0.9, "binding_energy_eV": {"r²SCAN": 108.01, "HSE06": 108.05, "PBEsol": 107.78}, "shifts": [{"from": "the substrate's own line", "eV": {"r²SCAN": -0.68, "HSE06": -0.68, "PBEsol": -0.66}, "initial-state_part_in_r²SCAN_eV": -0.54, "final-state_part_in_r²SCAN_eV": -0.14}], "in_r²SCAN": {"bader_charge_without_and_with_the_hole_e": [3.17, 3.16], "correction_for_the_hole's_images_already_included_eV": 2.27}}], "agreement_of_the_functionals": {"shifts_whose_sign_they_agree_on": 3, "shifts_whose_sign_they_disagree_on": 0, "their_mean_span": "0.08 eV, or 7% of the shifts' mean size"}, "clean_face's_top_atoms'_binding_energies_in_r²SCAN_eV": ["O bonded to H and Si, 0.3 Å deep: 538.32", "Si bonded to 4 O, 1.0 Å deep: 108.69", "O bonded to 2 Si, 1.5 Å deep: 538.17", "O bonded to 2 Si, 2.3 Å deep: 538.12", "Si bonded to 4 O, 2.8 Å deep: 108.73"], "structure": {"about": "In Å, with z along the outward normal. The atoms with lines are numbered, and the rest of the species and the slab's nearest atoms follow.", "cell_ang": [[12.878, 0.0, 0.0], [-6.439, 11.153, 0.0], [0.0, 0.0, 20.0]], "atoms": ["C1 0.00 0.00 0.00", "O2 -0.79 -0.65 -1.21", "Si3 1.49 1.26 -0.68", "H 0.32 -0.87 0.57", "H -0.79 0.50 0.54", "O 0.90 2.53 0.26", "O 2.66 0.20 -0.09", "O 0.73 1.17 -2.21", "O 2.76 2.22 -1.30", "Si -2.07 -1.72 -0.80", "Si -0.32 0.10 -2.70", "H 0.81 -2.84 0.27", "H 2.34 -0.64 0.27", "H 0.01 2.40 0.58", "O -2.48 1.78 -0.12", "O 1.75 -2.63 0.30", "H -2.98 0.98 0.06", "O -1.23 -2.94 -0.16", "O -1.70 0.64 -3.29", "O -2.87 -2.04 -2.16", "O -3.04 -0.93 0.22", "O 0.35 -0.97 -3.69", "H 1.28 4.12 0.03", "H 4.34 0.62 0.11", "Si 3.26 3.06 -2.55", "H -1.62 -3.84 -0.01", "H -4.00 -1.12 0.15"]}, "run_times": ["the ground state of a slab in VASP, in PBEsol and then r²SCAN and then HSE06, with its answer to a field (150 atoms): 1,670 s on 16 vCPUs (AMD EPYC).", "a core hole of a slab in VASP, in PBEsol and then r²SCAN and then HSE06, 3 runs (150 atoms): 1,161 to 2,897 s each on 16 vCPUs (AMD EPYC, Intel Xeon)."]}